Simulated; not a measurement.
{"formula": "Hf2FeP2", "space_group": "P6_3/mmc", "property": "magnetocrystalline anisotropy and orbital moments", "method": {"name": "r²SCAN with spin–orbit coupling, in the projected form, by second variation, summed by tetrahedra", "program": "dft", "known_error": "On 20 ferromagnetic metals in our tests, given their measured structures and orders, it had the measured easy direction for 16 and the anisotropy constant within a factor of two for 10, but another order can reverse its sign. r²SCAN has no unique form for spins that can tilt. On 60 random magnets with small cells, in the DFT code but with smearing, older PAW data and coarser k-meshes, the spin–orbit part in its multicollinear form, which we trust less, differed from the projected form's by a median of 21%, and had the other sign for 6. In the projected form, second variation came within 10% of self-consistent runs for 56 of the 58 of those that had both."}, "notes": ["With so heavy an element, second variation can be a third off a self-consistent result.", "The anisotropy is for 0 K, and includes the dipolar energy. We haven't tested the orbital moments against measurements.", "The remaining notes are on the crystal's structure and ground state.", "r²SCAN puts the magnetic metals Cr, Fe and Co too low in energy beside many of their compounds, so one that has been made can seem unstable, most of all where that element is among its competing phases.", "r²SCAN can give a metal moments that are too large, or that the real one lacks, and can choose the wrong order."], "caution": "The crystal's structure or ground state is in some doubt; see the notes after the results.", "structure": {"cell": {"a": 3.881, "c": 11.941}, "sites": [["Hf", "4f", "1/3", "2/3", 0.6149], ["Fe", "2b", 0, 0, 0.25], ["P", "2a", 0, 0, 0], ["P", "2c", "1/3", "2/3", 0.25]], "relaxed_in": "r²SCAN", "starting_structure": "a calculated one from the Alexandria database"}, "values": {"anisotropy_constant_MJ_per_m3": 0.82, "anisotropy_energy_meV_per_magnetic_atom": 0.4, "easy_axis": "c", "hard_axis": "[120]", "direction_is_clear_of_the_k_point_error": true, "orbital_moments_μB": {"spins along c": {"Hf": -0.001, "Fe": 0.071}, "spins along a": {"Hf": 0.003, "Fe": 0.078}}}, "ground_state": {"method": "r²SCAN", "program": "dft", "energy_above_hull_meV_per_atom": 137, "magnetic_order": "antiferromagnetic"}, "notes_on_the_results": {"notes": ["In the calculated order, spins are opposed in 2/3 of the Fe–Fe pairs at 3.88 Å. The real crystal's pattern can be another.", "Spin–orbit coupling is added to the collinear state by second variation. In r²SCAN the spin moments within atomic spheres are Fe ±1.28 μB.", "The easiest direction is c. Spins along a cost 0.400 meV per magnetic atom more, and along [120], the hardest, 1.004. The barrier between the first two is K = 0.82 MJ/m³, to within about 0.04 from the k-points and how they are summed. The order has less symmetry than the crystal, and this is for the domain whose spins are reversed by the shortest step along [110] and kept by that along a.", "In meV per magnetic atom, the energy along a less that along c is made of +0.41 from spin–orbit coupling in second variation with smearing, +0.00 from removing the smearing and +0.00 from the dipolar fields between the atoms (without a sample's shape). Half the change in each element's spin–orbit energy is Hf +0.23, Fe +0.18, P +0.00. That splits what two elements cause together equally between them, and would add up to the first part if second order were exact.", "Orbital moments are means over a site's atoms, projected on orthogonalised (Löwdin) atomic orbitals, in second variation, and positive where parallel to the atom's spin.", "The dipolar part is summed over the spin density of the run without spin–orbit coupling. It leaves out each atom's field on itself, taking an atom to be all the points that lie nearest to it.", "In its projected form, r²SCAN sees the spin density only along the direction that is being tested, so a tilt of the spins away from that direction has no exchange field.", "The finest k-mesh has 1,152 points. The directions' energies are summed on it by tetrahedra, which have no smearing but converge more slowly with the k-mesh. The density, the spin and orbital moments and the elements' shares have a Gaussian smearing of 0.1 eV. The PAW data and the cutoff, of 561 eV, are the defaults of the DFT code.", "The remaining notes are on the crystal's structure and ground state.", "In its magnetic order, a distortion strains the crystal by up to 0.2%, which is averaged out in the structure that is given."]}, "run_times": {"this_property": ["r²SCAN single point (20 atoms, 144 k-points, spin-polarised): 72 s on 8 vCPUs (Intel Xeon).", "NumPy and SciPy, dipolar sum over the spin density: 11 s on 8 vCPUs (Intel Xeon).", "r²SCAN single point with force-theorem magnetic anisotropy, continued from the converged state (20 atoms, 144 k-points, 1,152-point k-mesh for the non-self-consistent bands, spin-polarised): 18 min on 8 vCPUs (Intel Xeon).", "Together these used 2.6 vCPU-hours."]}}